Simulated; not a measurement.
{"formula": "TaPd", "space_group": "P4/nmm", "property": "dilute substitutional solute", "of": {"solute": "Sn"}, "method": {"name": "r²SCAN supercell, relaxed in a fixed cell and corrected for its strain", "program": "dft", "known_error": "In pure non-magnetic metals, plain r²SCAN missed 22 measured heats of solution by 0.13 eV on average and up to 0.5, 32 changes of volume by 0.6 Å³ and up to 3.8, with transition metals' the worst, and 18 bindings with a vacancy by 0.07 eV and up to 0.2, and all three heats at saturation were 0.3 to 0.7 eV too high; no compound was checked."}, "notes": ["One atom of Sn took the place of one of Ta or Pd in a supercell of 48 atoms that repeats every 9.5 Å, and the atoms were relaxed in the fixed cell. Each of two unlike sites was calculated.", "The values leave out spin–orbit coupling."], "values": {"replaces": "Ta", "heat_of_solution_from_its_element_eV": -0.06, "chemical_potential_of_the_replaced_atom_for_that_heat_from_its_element_eV": -0.13, "heat_of_solution_at_saturation_eV": 0.32, "change_of_volume_Å3_per_solute_atom": 1.3}, "structure": {"origin_choice": 2, "cell": {"a": 3.287, "c": 6.068}, "sites": [["Ta", "2c", 0.25, 0.25, 0.1446], ["Pd", "2c", 0.25, 0.25, 0.6307]], "relaxed_in": "r²SCAN", "starting_structure": "a calculated one from the Materials Project"}, "ground_state": {"method": "r²SCAN", "program": "dft", "energy_above_hull_meV_per_atom": 0, "magnetic_order": "none"}, "notes_on_the_results": {"notes": ["Its heat of solution on Ta is −0.06 eV, counted from grey Sn (space group Fd-3m), so dissolving it gives off heat. That is for the growth of the host that favours the solute most, with a chemical potential, counted from the element at 0 K, of −0.13 eV for Ta, in equilibrium with solid TaPd₂ from the Materials Project. The heat would be 0.63 eV on Pd, in the growth that favours each. So those differences needn't be site preferences. The Sn prefers the site of Ta to that of Pd by 0.77 eV where the host is grown poorest in Ta, and the site of Ta to that of Pd by 0.63 eV where it is poorest in Pd. At saturation the heat on Ta is 0.32 eV, with chemical potentials, counted from the elements at 0 K, of −0.30 eV for Sn and −0.04 eV for Ta, in equilibrium with solid PdSn from the Materials Project. The higher the heat at saturation, the less dissolves. r²SCAN puts grey tin about 0.1 eV too low beside the metal, which raises a heat that is counted from it.", "With the Sn on Ta, relaxing moves the nearest atoms: 6 Pd by 0.07 Å outwards on average; 4 Ta by 0.01 Å inwards. The Sn ends 0.11 Å off the site, and as nearest neighbours has 6 Pd at 2.72 to 3.26 Å and 7 Ta at 2.97 to 3.26 Å. By the cell's stress and the host's bulk modulus, each atom of Sn would swell the crystal by 1.3 Å³, or 8% of a mean atom's volume. This state has no moments, and no run started with one on the solute.", "On Pd the Sn would change the volume by +6.4 Å³, and has 4 Pd at 2.74 Å and 6 Ta at 2.85 to 3.13 Å.", "No site between the atoms was calculated. Each cell was relaxed again after the Sn had been pushed 0.3 Å off its place, so that no symmetry could hold it. That gained no more than 0.02 eV. A lower form may still have been missed. Zero-point motion and the entropy of vibrations are left out."]}, "run_times": {"this_property": ["Choice of a supercell: 3 s on 16 vCPUs (AMD EPYC).", "r²SCAN single point (4 atoms, 2,160 k-points): 37 s on 4 vCPUs (AMD EPYC 9R45).", "r²SCAN single point, 6 runs: from 19 s (4 atoms, 2,160 k-points) to 2.2 min (48 atoms, 180 k-points) on 16 vCPUs (AMD EPYC), summing to 7.4 min.", "r²SCAN relaxation in a fixed cell, 6 runs (48 atoms, 24 k-points): from 42 s (4 steps) to 73 s (5 steps) on 16 vCPUs (AMD EPYC), summing to 5.5 min.", "Together these used 3.5 vCPU-hours.", "Its runs, timed or not, include those on the perfect crystal, but not any shared ones behind its elements' energies and its competing phases."]}}